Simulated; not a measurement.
{"formula": "Ca2Ni6As5", "space_group": "I4/mmm", "property": "relaxed structure and formation energy", "method": {"name": "r²SCAN", "program": "dft", "known_error": "On compounds other than oxides and halides in our tests, it missed measured formation enthalpies by 0.06 eV per atom and volumes by 1.6% on average. Its competing phases and elements may have used any of our builds. Put on one zero, their energies agreed within 0.13 meV per atom in nine of ten, but about one magnetic run in fifty ended in another state."}, "notes": ["A learned potential took the relaxation's first steps, and DFT finished it. No distortion of lower symmetry was looked for, except any that an order of spins or orbitals brings, so the crystal may be unstable against one.", "The hull is built from a list of measured and predicted phases of these elements, in the same method. Most of those were relaxed by a learned potential and then loosely by DFT, which in a few left the potential's cell as it was.", "In our tests the cohesive energies of 22 transition metals missed by 0.4 eV per atom on average, and a compound carries its elements' errors in proportion.", "The states at the Fermi level are averaged over about 0.1 eV.", "A label such as Ni1 counts that element's sites, in the structure's order.", "The formation energy is relative to fcc Ca, ferromagnetic fcc Ni and black As (not its usual form).", "Our list of phases has no other structure of this formula, so none was compared."], "values": {"formation_energy_eV_per_atom": -0.599, "energy_above_hull_meV_per_atom": 30, "cohesive_energy_eV_per_atom": 4.17, "band_gap_eV": 0.0, "states_at_fermi_level_per_eV_per_atom": 0.61, "unenhanced_sommerfeld_coefficient_mJ_per_K2_per_mol_of_atoms": 1.45, "density_g_per_cm3": 6.62, "volume_Å3_per_atom": 15.57, "magnetic_order": "none", "dimensions_of_bonding": 3, "is_polar": false, "nearest_neighbours_Å": {"Ni–As": 2.33, "Ca–As": 3.12}, "neighbours": {"Ca": "8 As (4 at 3.12 and 4 at 3.13 Å) [1 more As at 3.69 Å]", "Ni1": "4 As at 2.34 Å and 4 Ni at 2.84 Å [NiAs₄ tetrahedron, angles 105 to 118°]", "Ni2": "4 As (2 at 2.33 and 2 at 2.39 Å) and 5 Ni (1 at 2.59 and 4 at 2.84 Å) [NiAs₄ tetrahedron, angles 106 to 119°]", "As1": "8 Ni at 2.39 Å", "As2": "4 Ni at 2.34 Å, 1 As at 2.62 Å and 4 Ca at 3.12 Å", "As3": "4 Ni at 2.33 Å, 1 As at 2.62 Å and 4 Ca at 3.13 Å"}, "shortest_distances_of_other_pairs_Å": {"Ca–Ni": 3.2}, "lowest_mixture_of_other_formulas": [{"formula": "CaNi2As2", "space_group": "I4/mmm", "share_of_atoms": 0.621, "formation_energy_eV_per_atom": -0.726, "structure_is_from": "the Materials Project"}, {"formula": "CaNi5As3", "space_group": "Cmcm", "share_of_atoms": 0.266, "formation_energy_eV_per_atom": -0.536, "structure_is_by_analogy": true}, {"formula": "Ni11As8", "space_group": "P4_12_12", "share_of_atoms": 0.112, "formation_energy_eV_per_atom": -0.309, "structure_is_from": "the Materials Project"}], "energy_above_that_mixture_meV_per_atom": 30}, "structure": {"cell": {"a": 4.01, "c": 25.177}, "sites": [["Ca", "4e", 0, 0, 0.151], ["Ni", "4d", 0, 0.5, 0.25], ["Ni", "8g", 0, 0.5, 0.0515], ["As", "2a", 0, 0, 0], ["As", "4e", 0, 0, 0.2976], ["As", "4e", 0, 0, 0.4016]], "relaxed_in": "r²SCAN", "before_relaxation": {"source": "a calculated one, made by putting other elements into a structure from the Materials Project or the Crystallography Open Database and relaxing it with the learned potential PET-OMat", "space_group": "I4/mmm", "cell": {"a": 4.043, "c": 25.302}, "sites": [["Ca", "4e", 0, 0, 0.1505], ["Ni", "4d", 0, 0.5, 0.25], ["Ni", "8g", 0, 0.5, 0.0517], ["As", "2a", 0, 0, 0], ["As", "4e", 0, 0, 0.298], ["As", "4e", 0, 0, 0.4011]]}}, "notes_on_the_results": {"notes": ["Through its 8 As, Ca shares faces with 4 Ca, edges with 4 Ca and 8 Ni, and corners with 16 Ni. Through its 4 As, Ni1 shares edges with 4 Ca and 4 Ni, and corners with 8 Ca and 4 Ni (Ni–As–Ni 118°). Through its 4 As, Ni2 shares edges with 2 Ca and 5 Ni, and corners with 4 Ca and 10 Ni (Ni–As–Ni 107 to 180°).", "No lower state came from starting with parallel or opposed spins."]}, "run_times": {"relaxation_and_ground_state": ["The learned potential PET-OMat, first guess at the structure, which DFT may not use (13 atoms): 8 s on 4 vCPUs (AMD EPYC).", "r²SCAN single point, 11 runs (13 atoms): from 13 s (144 k-points, spin-polarised, light settings) to 57 s (576 k-points) on 4 vCPUs, summing to 5.4 min.", "r²SCAN relaxation (13 atoms, 243 k-points, 5 steps): 95 s on 4 vCPUs (AMD EPYC 7R43).", "r²SCAN single point with band energies (13 atoms, 256 k-points, bands at 106 k-points): 13 s on 16 vCPUs (AMD EPYC).", "Together these used 32 vCPU-minutes."]}}